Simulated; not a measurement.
{"material": "amorphous Ge₂₄Sb₈Te₆₈", "nominal_atomic_percent": {"Ge": 24.0, "Sb": 8.0, "Te": 68.0}, "how_its_cells_were_made": "A learned potential (a NEP) cooled 6 melts of about 100 atoms (starting temperature 1200 K) at 0.7 to 2.1 K/ps, under 0.3 GPa, and another, PET-MAD, annealed them. VASP, in r²SCAN+rVV10 without spin, then relaxed each glass's atoms and volume at 0 K. The melts were cooled under a load, which was chosen to bring six trial glasses near their measured densities. So fast a quench leaves more disorder than a real glass has, and the composition may really crystallise or unmix.", "cells": 6, "density": {"method": "The volume that VASP's r²SCAN+rVV10 gave after the learned potential's quench.", "known_error": "It was about 4% under the measured density in 32 chalcogenide glasses and films.", "g_per_cm3": 5.49}, "thermal_conductivity": {"method": "Calculated by the harmonic theory of Allen and Feldman, in r²SCAN+rVV10 without spin, by our plane-wave PAW DFT code. That relaxed each cell's atoms again at its volume, to 0.003 eV/Å, and found its force constants by perturbation theory, at 300 eV and Γ. They were interpolated to 4×4×4 wavevectors, with the long-ranged forces of the Born charges. Those forces are left out in cells 1, 2, 4, 5 and 6, and the levels there are smeared by 0.05 eV. A mode's diffusivity sums its couplings to the others by the heat flux, and we gave that sum's delta function a Gaussian's standard deviation of 0.27 to 0.28 meV, which is four spacings of the lower half of the modes. The modes have Bose–Einstein statistics, and the structure is frozen at every temperature. Anharmonicity, the long free paths of sound waves, any electrons' heat and a film's interfaces are left out.", "known_error": "It usually reads low, and it failed its check on changes. For about 35 chalcogenide glasses and films at room temperature, it gave a median of about 0.75 of the measured value, and 0.6 to 1.15 for eight in ten. Most bulk selenides read about 0.7, as did Ge₂Sb₂Te₅, the best-measured film, while one laboratory's films and two Te-rich glasses mostly read high. It followed the changes among bulk Ge–Ga–Se glasses, but among like tellurides it did worse than assuming none. Other temperatures are unchecked, and many such glasses soften or crystallise below 600 K.", "numerical_tests": "In tests on about ten chalcogenide cells, another k-point moved the value at 300 K by up to 4%, and the recommended 500 eV by about 1% at most. Leaving out the Born charges' forces lowered it by 2 to 6%. VASP's force constants, with our own sum, gave 7% more in one cell. Twice the atoms moved GeSe₂'s by −1 ± 3%.", "at_300_k_w_per_m_k": 0.132, "its_standard_error_over_the_cells": 0.003, "by_cell_at_300_k_w_per_m_k": {"1": 0.135, "2": 0.124, "3": 0.139, "4": 0.14, "5": 0.125, "6": 0.127}, "thermal_diffusivity_at_300_k_mm2_per_s": 0.113, "by_temperature_w_per_m_k": {"100 K": 0.124, "150 K": 0.129, "200 K": 0.13, "250 K": 0.131, "300 K": 0.132, "400 K": 0.132, "500 K": 0.132, "600 K": 0.132}, "notes_on_the_results": {"cautions": ["Cell 4: Its response to a field was very uneven, or off by over 10% by the program's estimate, so it was run again without the field."]}}, "minimum_thermal_conductivity": {"method": "Cahill and Pohl's formula, for comparison, with the speeds of sound from Voigt's averages of VASP's r²SCAN+rVV10 elastic constants. For those a learned potential proposed how the ions follow a strain.", "known_error": "It reads high. For about 35 chalcogenides, the value at 300 K was a median 1.3 times the measured one, and 1.1 to 2.1 for eight in ten. Such cells' Young's moduli average about 14% under the measured ones, so the speeds are probably a little low.", "longitudinal_and_transverse_speeds_km_per_s": [2.22, 1.2], "at_300_k_w_per_m_k": 0.24, "at_high_temperature_w_per_m_k": 0.24}, "thermodynamics": {"method": "Our harmonic sums over the same r²SCAN+rVV10 modes of our DFT code, at constant volume.", "known_error": "They weren't checked against measurements. They leave out anharmonicity, expansion, the glass transition and the configurational entropy.", "heat_capacity_j_per_g_k": {"100 K": 0.177, "150 K": 0.197, "200 K": 0.206, "250 K": 0.21, "300 K": 0.213, "400 K": 0.215, "500 K": 0.217, "600 K": 0.217}, "vibrational_entropy_at_300_k_j_per_k_and_mole_of_atoms": 48.2, "zero_point_energy_mev_per_atom": 19.4}, "vibrations": {"method": "Our sums over the same harmonic r²SCAN+rVV10 modes and Allen–Feldman diffusivities of our DFT code, with the cells pooled. A participation ratio is 1 where all atoms share a mode's energy equally.", "known_error": "They weren't checked against measurements. In four cells of various glasses, VASP's wavenumbers agreed within about 5 cm⁻¹ (root mean square). So small a cell describes the lowest band poorly, and overstates a localised mode's participation ratio.", "columns": ["per cent of the modes", "their mean diffusivity in mm²/s", "per cent of the conductivity at 300 K", "their mean participation ratio at Γ", "per cent of the infrared intensity at Γ, by the Born charges of cell 3"], "by_wavenumber_per_cm": {"0 to 20": [3.4, 0.439, 13.6, 0.38, 1.4], "20 to 40": [12.2, 0.257, 28.6, 0.48, 6.9], "40 to 60": [15.9, 0.18, 26.0, 0.47, 9.6], "60 to 80": [15.8, 0.126, 17.9, 0.45, 9.4], "80 to 100": [10.0, 0.074, 6.7, 0.31, 8.4], "100 to 120": [5.3, 0.035, 1.7, 0.16, 13.7], "120 to 140": [7.4, 0.03, 2.0, 0.19, 8.4], "140 to 160": [7.3, 0.024, 1.5, 0.13, 14.4], "160 to 180": [6.9, 0.016, 1.0, 0.1, 7.4], "180 to 200": [3.7, 0.007, 0.2, 0.06, 7.7], "200 to 220": [5.9, 0.01, 0.5, 0.07, 7.2], "220 to 240": [5.0, 0.009, 0.4, 0.05, 5.2], "240 to 260": [1.1, 0.004, 0.0, 0.04, 0.2], "260 to 280": [0.1, 0.0, 0.0, 0.02, 0.0]}}, "notes_on_the_results": {"remarks": ["2 of the 6 melts showed Bragg peaks at first, and ended amorphous only when cooled again, faster."]}, "run_times": ["r²SCAN+rVV10 relaxation, perturbation theory and Allen–Feldman sums in our DFT code, 5 runs (100 atoms): 2,977 to 3,459 s each on 16 vCPUs (AMD EPYC).", "r²SCAN+rVV10 relaxation, perturbation theory with a field and Allen–Feldman sums in our DFT code, 2 runs (100 atoms): 3,091 to 3,143 s each on 16 vCPUs (AMD EPYC)."]}